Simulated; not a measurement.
{"formula": "HgC4N2H4Cl2", "space_group": "C2/m", "property": "dielectric response", "method": {"name": "r²SCAN perturbation theory for the field, and r²SCAN+rVV10 finite displacements for the vibrations, at 0 K", "program": "dft"}, "notes": ["Harmonic stretches of bonds to H lie several per cent above the real ones.", "Any group that turns in the real crystal, and would add to the static permittivity, is held here in one orientation.", "The indices and the reflectance, at normal incidence, hold well below the gap and above the vibrations, and the polarisability is by Clausius and Mossotti's relation. A single permittivity is a mean over directions, and the single index and the reflectance follow from the mean electronic permittivity. The principal indices are listed lowest first, and the birefringence is their spread.", "Tensors have x along a and y in the plane of a and b, and a Born tensor is that of the atom at its site's listed position, with a row for each direction of the field.", "The listed frequencies are harmonic, at Γ and transverse, with each degenerate set given once. Stability away from Γ wasn't calculated.", "The values leave out spin–orbit coupling.", "The remaining notes are on the crystal's structure and ground state.", "The gap in r²SCAN+rVV10 is typically 20 to 30% too narrow, by our tests."], "caution": "The crystal's structure or ground state is in some doubt; see the notes after the results.", "structure": {"cell": {"a": 11.702, "b": 7.568, "c": 3.786, "beta": 94.99}, "sites": [["Hg", "2a", 0, 0, 0], ["C", "8j", 0.0904, 0.4083, 0.9047], ["N", "4g", 0, 0.3185, 0], ["H", "8j", 0.1629, 0.3335, 0.8249], ["Cl", "4i", 0.1631, 0, 0.5436]], "relaxed_in": "r²SCAN+rVV10", "starting_structure": "a measured one from the Crystallography Open Database"}, "values": {"static_permittivity": 6.22, "electronic_permittivity": 3.44, "ionic_permittivity": 2.78, "refractive_index": 1.86, "principal_refractive_indices": [1.77, 1.879, 1.915], "birefringence": 0.145, "reflectance_below_the_gap": 0.09, "electronic_polarisability_Å3_per_formula_unit": 17.9, "static_permittivity_tensor": [[5.03, 0, -0.35], [0, 6.37, 0], [-0.35, 0, 7.27]], "electronic_permittivity_tensor": [[3.63, 0, -0.14], [0, 3.53, 0], [-0.14, 0, 3.17]], "born_charges_e": [{"site": "Hg", "mean": 2.64, "tensor": [[2.16, 0, -0.05], [0, 2.81, 0], [-0.05, 0, 2.95]]}, {"site": "C", "mean": 0.03, "tensor": [[0.01, -0.82, 0.09], [0.3, -0.07, -0.13], [0.05, 0.16, 0.14]]}, {"site": "N", "mean": -0.46, "tensor": [[-0.03, 0, -0.13], [0, -0.83, 0], [-0.05, 0, -0.51]]}, {"site": "H", "mean": 0.18, "tensor": [[0.17, 0.11, -0.02], [-0.02, 0.21, 0.03], [-0.03, 0.04, 0.17]]}, {"site": "Cl", "mean": -1.29, "tensor": [[-1.42, 0, 0.01], [0, -0.86, 0], [0.03, 0, -1.57]]}], "infrared_active_frequencies_cm-1": [59, 96, 111, 154, 185, 194, 354, 440, 821, 1006, 1053, 1105, 1143, 1265, 1436, 1500, 3179, 3187], "permittivity_that_each_adds": [0.6, 0.9, 0.05, 0.69, 0.43, 0.02, 0.0, 0.04, 0.01, 0.0, 0.01, 0.0, 0.01, 0.0, 0.01, 0.0, 0.0, 0.0], "other_optical_frequencies_cm-1": [79, 100, 115, 143, 184, 194, 651, 710, 765, 943, 1006, 1049, 1229, 1352, 1566, 1619, 3177, 3188], "highest_polar_longitudinal_frequency_cm-1": 3187}, "ground_state": {"method": "r²SCAN+rVV10", "program": "dft", "energy_above_hull_meV_per_atom": 259, "magnetic_order": "none"}, "notes_on_the_results": {"notes": ["Light that passes straight through the layers has indices of 1.786 and 1.880, which differ by 0.093.", "For a field straight across the layers the static permittivity is 4.99. Of the 2.78 that the ions add to the mean permittivity, 0.90 comes from the vibration at 96 cm⁻¹ (kinetic energy 68% Cl and 31% Hg), 0.69 from that at 154 cm⁻¹ (76% Cl) and 0.60 from that at 59 cm⁻¹ (40% C, 33% Hg and 21% N). The polar vibrations' mean frequency, weighted by what each adds and taken over inverse squares, is 93 cm⁻¹.", "The lowest optical vibration's kinetic energy is 40% C, 33% Hg and 21% N, and the highest one's 91% H.", "The structure's symmetry forbids piezoelectricity.", "The remaining notes are on the crystal's structure and ground state.", "Its volume ends 6% smaller than in the measured structure from which it began. The calculation leaves out thermal and zero-point expansion.", "Learned potentials relaxed some other structures of this formula and put them higher, and DFT didn't calculate them, so one may still be lower."], "on_the_method": {"known_error": "In our tests against measurements, in r²SCAN, electronic permittivities of main-group and closed-shell compounds were typically 4% too high (65 crystals), and static ones under 20 were 4% off (85, mostly measured at room temperature), but no tested crystal was molecular or hydrogen-bonded."}}, "run_times": {"this_property": ["r²SCAN+rVV10 finite-difference Γ-point phonons with their ground state (13 atoms, 96 k-points): 61 s on 16 vCPUs (AMD EPYC).", "r²SCAN DFPT permittivity and Born charges with their ground state (13 atoms, 96 k-points, further k-points of its own for the field's response): 8 s on 16 vCPUs (AMD EPYC).", "Together these used 18 vCPU-minutes."]}}